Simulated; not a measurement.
{"formula": "Al2O3", "crystal": "Al2O3", "space_group": "R-3c", "property": "how much a point defect lowers the lattice thermal conductivity", "of": {"defect": "Y on Al's site", "site": "12c (0, 0, 0.1482)", "charge": 0, "unpaired_electrons": 0, "guest's_distance_from_that_site_in_r²SCAN_Å": 0.32, "masses_amu": {"Y": 88.9, "Al": 27.0}, "1e20_per_cm3_as_percent_of_the_atoms": 0.085}, "series": ["Defects on Al's site in Al2O3, at a charge of 0, as scatterers of heat", "Y on Al's site in Al2O3, at each charge, as a scatterer of heat", "Y on Al's site in different crystals, at a charge of 0, as a scatterer of heat"], "method": {"programs": "VASP 6.6.1 for the forces, phono3py 4.13 for three-phonon scattering and the Boltzmann equation, FourPhonon 1.3 for four-phonon scattering, and our own scripts for the sum over the three lowest branches, isotope scattering (by Tamura's formula), relaxations, force constants and T-matrix", "steps": ["The defect's spin and starting structure were taken from a separate search of ours in VASP, among several structures. By that search's energies in r²SCAN, set against HSE06's band edges, this is its stable charge for Fermi levels from 1.2 to 8.11 eV above the valence-band top, in a gap of 8.11 eV.", "It was relaxed in r²SCAN in supercells of 80 and 160 sites, and from r²SCAN's structure in HSE06 and in PBEsol in 80, each at that method's own lattice constants. Its distances and stretching constants are given for the large supercell in r²SCAN, and for the small one in the other two.", "In each of those, force constants were calculated for the guest and its first neighbours, and for any far-moved or spin-bearing atoms and their neighbours, by moves of ±0.02 Å, with symmetry used for equivalent atoms. In r²SCAN's small supercell that was done for the nearest 11 atoms, out to about the second neighbours, and every method takes the outer ones' part from there. In r²SCAN's large supercell it was also done for 6 atoms at the ends of the bonds beyond those that the strain weakens most, and every method takes their part from there. HSE06 and PBEsol take the change from the small supercell to the large one from r²SCAN. Further out, to about 8 Å, the change in the force constants comes from the defect's strain and the pure crystal's third-order constants.", "Each phonon's rate of scattering is the T-matrix's, which holds to all orders for one defect in an endless crystal (after Mingo and others, 2010). It's averaged over the defect's orientations, multiplied by the concentration, and added to the phonon's other rates. A rate that is given for a frequency is a weighted mean over the phonons within about 12% of it, each scaled to it as the fourth power (or within about 20% and as the square, for the pure crystal's). So near a sharp resonance it can be far from the rate at that very frequency. Mass and bonds interfere, so their separate parts don't add up to the whole. A resonance here is a frequency at which one scattering channel's phase shift rises through an odd multiple of π/2, where that channel scatters as strongly as it can. It may be sharp or very broad, and is counted only if the shift goes on by at least 0.1π before it falls back. The shifts are found with the crystal's spectrum smoothed over about 0.2% of its highest frequency, so a resonance that needs a sharper feature of that spectrum, such as a flat band's edge, isn't counted. In 200 tests on coarser grids of frequencies and wavevectors, 96% gave the same result within 3%. In the others the lowest resonance moved by up to 60%, or was found on only one grid.", "The pure crystal was relaxed in each method, at 0 K and with no thermal expansion. HSE06's was relaxed in r²SCAN with the hybrid's change in the forces and stress added, as found in a supercell of 80 atoms.", "Its harmonic force constants come from moving each atom by ±0.02 Å, in r²SCAN in a supercell of 160 atoms. HSE06's and PBEsol's are those, plus the method's own difference from r²SCAN in 80 atoms. Each supercell has one k-point, away from Γ, and a cutoff of 420 eV. The dipoles' long-range part has VASP's Born charges in PBEsol, and the electronic permittivity in r²SCAN from our DFT code. It's multiplied by 1.01 in HSE06 and 0.92 in PBEsol, as fitted to their distant force constants.", "Its third- and fourth-order constants were fitted to the forces in small, randomly shaken supercells, in r²SCAN and in PBEsol. HSE06 has no fit of its own. It takes r²SCAN's, with the third order multiplied by 0.99, the ratio of the two methods' cubic forces in one shaken supercell.", "The conductivity is the lattice's alone, with three-phonon, four-phonon and natural isotope scattering, and is a mean over directions unless one is named. Relaxation times were summed over a mesh of 2,535 wavevectors, except in the three lowest branches, which our own script summed over 6,000 distinct ones that crowd towards Γ. There the three- and four-phonon rates are interpolated, with the three-phonon ones near Γ calculated on meshes two and four times as fine. For longer waves than were calculated, both are taken to fall as the square of the frequency. What the full solution of the Boltzmann equation adds to the relaxation times' result was taken from a mesh of 441 wavevectors, and the tunnelling between branches was added."], "known_error": "This method missed our pass mark against measurements at 300 K. For 11 impurities that give few free carriers, r²SCAN's added thermal resistivity is typically off by a factor of 1.6, either way, where the mark was 1.5. The worst three are off by 2.5 to 3, and the conductivity itself typically by 22%. Of 21 pairs of their samples that differ clearly, 15 are in the right order. A twelfth impurity gave no result. No oxide is in that check. The change in the force constants is cut off beyond the nearest atoms, in every method alike. Against r²SCAN's own forces for a frozen sound wave, on ten dopants, that put the bonds' part of the scattering off by about 10% in the middle of the acoustic band, and by a typical factor of 1.5 (2.7 at worst) at the lowest frequencies tested, either way. Against published calculations of 12 defects, r²SCAN's added resistivity is within 40% for nine. For three shallow dopants it's about two to four times smaller than theirs, which we haven't explained."}, "results": {"r²SCAN": {"mean_conductivity_at_300_K_W_per_m_K": {"pure": 38.8, "1e17 per cm³": 38.8, "1e18 per cm³": 38.6, "1e19 per cm³": 36.6, "1e20 per cm³": 27.9, "1e21 per cm³": 13.9}, "defects_per_cm3_that_lower_it_by": {"a tenth": 2e+19, "half": 3.8e+20}, "with_1e20_defects_per_cm3": {"fall_at_300_K_percent": 28, "added_thermal_resistivity_at_300_K_m_K_per_kW": 10, "conductivity_at_300_K_with_part_of_the_scattering_W_per_m_K": {"the change of mass alone": 31.8, "the change of the bonds alone": 31.0}, "other_conductivities_W_per_m_K": {"across c, at 300 K": {"pure": 38.9, "with_defects": 28.3}, "along c, at 300 K": {"pure": 38.7, "with_defects": 27.0}, "at 200 K": {"pure": 76.0, "with_defects": 45.0}, "at 400 K": {"pure": 26.5, "with_defects": 20.9}, "at 600 K": {"pure": 16.7, "with_defects": 14.4}, "with boundaries that limit free paths to 20 nm, at 300 K": {"pure": 13.3, "with_defects": 10.9}, "with boundaries that limit free paths to 100 nm, at 300 K": {"pure": 22.5, "with_defects": 16.4}, "with boundaries that limit free paths to 1000 nm, at 300 K": {"pure": 32.2, "with_defects": 22.3}}, "below_which_half_of_the_heat_is_carried_by_relaxation_times_at_300_K": {"frequency_THz": {"pure": 5.1}, "free_path_nm": {"pure": 53}}, "mean_scattering_rates_of_phonons_at_300_K_per_ns": {"2 THz": {"by_the_defects": 1.3, "by_their_mass_alone": 0.46, "by_their_bonds_alone": 0.58, "in_the_pure_crystal": 33}, "3 THz": {"by_the_defects": 18, "by_their_mass_alone": 3.4, "by_their_bonds_alone": 3.6, "in_the_pure_crystal": 75}, "4 THz": {"by_the_defects": 230, "by_their_mass_alone": 20, "by_their_bonds_alone": 16, "in_the_pure_crystal": 130}, "6 THz": {"by_the_defects": 140, "by_their_mass_alone": 210, "by_their_bonds_alone": 150, "in_the_pure_crystal": 260}, "8 THz": {"by_the_defects": 120, "by_their_mass_alone": 85, "by_their_bonds_alone": 130, "in_the_pure_crystal": 360}, "12 THz": {"by_the_defects": 160, "by_their_mass_alone": 41, "by_their_bonds_alone": 150, "in_the_pure_crystal": 350}}}, "lowest_resonance": {"frequency_THz": 3.8}, "the_guest's_neighbours": [{"to": "3 O", "distance_Å": 2.06, "stretching_constant_eV_per_Å2": 15.1}, {"to": "3 O", "distance_Å": 2.29, "stretching_constant_eV_per_Å2": 3.7}], "Al's_neighbours_in_the_pure_crystal": [{"to": "3 O", "distance_Å": 1.85, "stretching_constant_eV_per_Å2": 6.7}, {"to": "3 O", "distance_Å": 1.97, "stretching_constant_eV_per_Å2": 1.5}], "principal_stiffnesses_against_moving_that_atom_alone_eV_per_Å2": {"Y": [17.0, 32.8, 32.8], "Al in the pure crystal": [20.3, 23.0, 23.0]}}, "HSE06": {"mean_conductivity_at_300_K_W_per_m_K": {"pure": 36.7, "1e17 per cm³": 36.6, "1e18 per cm³": 36.4, "1e19 per cm³": 34.7, "1e20 per cm³": 26.7, "1e21 per cm³": 13.5}, "defects_per_cm3_that_lower_it_by": {"a tenth": 2.1e+19, "half": 4.1e+20}, "with_1e20_defects_per_cm3": {"fall_at_300_K_percent": 27, "added_thermal_resistivity_at_300_K_m_K_per_kW": 10, "conductivity_at_300_K_with_part_of_the_scattering_W_per_m_K": {"the change of mass alone": 30.3, "the change of the bonds alone": 29.6}, "other_conductivities_W_per_m_K": {"across c, at 300 K": {"pure": 36.7, "with_defects": 27.1}, "along c, at 300 K": {"pure": 36.6, "with_defects": 25.9}, "at 200 K": {"pure": 71.3, "with_defects": 43.0}, "at 400 K": {"pure": 25.2, "with_defects": 20.0}, "at 600 K": {"pure": 15.9, "with_defects": 13.8}, "with boundaries that limit free paths to 20 nm, at 300 K": {"pure": 12.9, "with_defects": 10.6}, "with boundaries that limit free paths to 100 nm, at 300 K": {"pure": 21.5, "with_defects": 15.8}, "with boundaries that limit free paths to 1000 nm, at 300 K": {"pure": 30.5, "with_defects": 21.4}}, "below_which_half_of_the_heat_is_carried_by_relaxation_times_at_300_K": {"frequency_THz": {"pure": 5.1}, "free_path_nm": {"pure": 51}}, "mean_scattering_rates_of_phonons_at_300_K_per_ns": {"2 THz": {"by_the_defects": 1.4, "by_their_mass_alone": 0.48, "by_their_bonds_alone": 0.61, "in_the_pure_crystal": 35}, "3 THz": {"by_the_defects": 19, "by_their_mass_alone": 3.5, "by_their_bonds_alone": 3.8, "in_the_pure_crystal": 80}, "4 THz": {"by_the_defects": 230, "by_their_mass_alone": 22, "by_their_bonds_alone": 17, "in_the_pure_crystal": 140}, "6 THz": {"by_the_defects": 130, "by_their_mass_alone": 200, "by_their_bonds_alone": 150, "in_the_pure_crystal": 280}, "8 THz": {"by_the_defects": 120, "by_their_mass_alone": 82, "by_their_bonds_alone": 120, "in_the_pure_crystal": 380}, "12 THz": {"by_the_defects": 160, "by_their_mass_alone": 40, "by_their_bonds_alone": 150, "in_the_pure_crystal": 380}}}, "lowest_resonance": {"frequency_THz": 3.8}, "the_guest's_neighbours": [{"to": "3 O", "distance_Å": 2.05, "stretching_constant_eV_per_Å2": 15.3}, {"to": "3 O", "distance_Å": 2.28, "stretching_constant_eV_per_Å2": 3.8}], "Al's_neighbours_in_the_pure_crystal": [{"to": "3 O", "distance_Å": 1.85, "stretching_constant_eV_per_Å2": 6.4}, {"to": "3 O", "distance_Å": 1.97, "stretching_constant_eV_per_Å2": 1.4}], "principal_stiffnesses_against_moving_that_atom_alone_eV_per_Å2": {"Y": [17.5, 32.5, 32.5], "Al in the pure crystal": [19.9, 22.7, 22.7]}}, "PBEsol": {"mean_conductivity_at_300_K_W_per_m_K": {"pure": 35.9, "1e17 per cm³": 35.9, "1e18 per cm³": 35.7, "1e19 per cm³": 33.9, "1e20 per cm³": 26.1, "1e21 per cm³": 13.2}, "defects_per_cm3_that_lower_it_by": {"a tenth": 2.1e+19, "half": 4.1e+20}, "with_1e20_defects_per_cm3": {"fall_at_300_K_percent": 27, "added_thermal_resistivity_at_300_K_m_K_per_kW": 10, "conductivity_at_300_K_with_part_of_the_scattering_W_per_m_K": {"the change of mass alone": 29.6, "the change of the bonds alone": 29.0}, "other_conductivities_W_per_m_K": {"across c, at 300 K": {"pure": 36.1, "with_defects": 26.6}, "along c, at 300 K": {"pure": 35.5, "with_defects": 25.1}, "at 200 K": {"pure": 69.5, "with_defects": 41.9}, "at 400 K": {"pure": 24.7, "with_defects": 19.6}, "at 600 K": {"pure": 15.6, "with_defects": 13.4}, "with boundaries that limit free paths to 20 nm, at 300 K": {"pure": 12.7, "with_defects": 10.5}, "with boundaries that limit free paths to 100 nm, at 300 K": {"pure": 21.2, "with_defects": 15.6}, "with boundaries that limit free paths to 1000 nm, at 300 K": {"pure": 29.9, "with_defects": 21.0}}, "below_which_half_of_the_heat_is_carried_by_relaxation_times_at_300_K": {"frequency_THz": {"pure": 5.0}, "free_path_nm": {"pure": 49}}, "mean_scattering_rates_of_phonons_at_300_K_per_ns": {"2 THz": {"by_the_defects": 1.5, "by_their_mass_alone": 0.53, "by_their_bonds_alone": 0.63, "in_the_pure_crystal": 36}, "3 THz": {"by_the_defects": 27, "by_their_mass_alone": 4.0, "by_their_bonds_alone": 4.0, "in_the_pure_crystal": 81}, "4 THz": {"by_the_defects": 210, "by_their_mass_alone": 26, "by_their_bonds_alone": 20, "in_the_pure_crystal": 140}, "6 THz": {"by_the_defects": 120, "by_their_mass_alone": 170, "by_their_bonds_alone": 140, "in_the_pure_crystal": 280}, "8 THz": {"by_the_defects": 110, "by_their_mass_alone": 76, "by_their_bonds_alone": 120, "in_the_pure_crystal": 360}, "12 THz": {"by_the_defects": 150, "by_their_mass_alone": 37, "by_their_bonds_alone": 140, "in_the_pure_crystal": 380}}}, "lowest_resonance": {"frequency_THz": 3.7}, "the_guest's_neighbours": [{"to": "3 O", "distance_Å": 2.05, "stretching_constant_eV_per_Å2": 14.7}, {"to": "3 O", "distance_Å": 2.29, "stretching_constant_eV_per_Å2": 3.4}], "Al's_neighbours_in_the_pure_crystal": [{"to": "3 O", "distance_Å": 1.86, "stretching_constant_eV_per_Å2": 6.4}, {"to": "3 O", "distance_Å": 1.97, "stretching_constant_eV_per_Å2": 1.6}], "principal_stiffnesses_against_moving_that_atom_alone_eV_per_Å2": {"Y": [16.1, 30.9, 30.9], "Al in the pure crystal": [19.0, 21.7, 21.7]}}}, "agreement": "At 300 K, 1e20 of these defects per cm³ lower the mean conductivity by 28% in r²SCAN, 27% in HSE06 and 27% in PBEsol. So the methods agree closely on the added resistivity, whose largest value is 1.03 times the smallest. Beside that of the Al that it replaces, the guest's mean stiffness is 25% higher in r²SCAN, 26% higher in HSE06 and 25% higher in PBEsol. In every method the changes of mass and of the bonds scatter about equally. The lowest resonance is at 3.8 THz in r²SCAN, 3.8 THz in HSE06 and 3.7 THz in PBEsol.", "structure": {"host": {"cell_in_Å": {"r²SCAN": {"a": 4.754, "c": 12.98}, "HSE06": {"a": 4.751, "c": 12.973}, "PBEsol": {"a": 4.773, "c": 13.008}}, "sites_in_r²SCAN": [["Al", "12c", 0.0, 0.0, 0.1482], ["O", "18e", 0.3063, 0.0, 0.25]], "starting_structure": "a measured one from the Crystallography Open Database"}, "the_guest's_place_in_r²SCAN_as_fractions_of_the_cell": [0.0, 0.0, 0.123], "nearby_atoms_in_r²SCAN_in_Å_from_the_guest_with_x_along_a_and_y_in_the_plane_of_a_and_b": [["Y", 0.0, 0.0, 0.0], ["O", 1.09, 1.66, -0.55], ["O", -1.98, 0.11, -0.55], ["O", 0.89, -1.77, -0.55], ["O", 1.53, 0.05, 1.71], ["O", -0.8, 1.3, 1.71], ["O", -0.72, -1.34, 1.71], ["Al", 0.0, 0.0, 2.93], ["Al", -2.44, 1.39, 0.83], ["Al", 0.02, -2.81, 0.83], ["Al", 2.42, 1.42, 0.83], ["O", -0.9, -1.35, -2.61], ["O", -0.72, 1.46, -2.61], ["O", 1.62, -0.1, -2.61], ["O", -1.64, 2.62, -0.51], ["O", 3.09, 0.11, -0.51], ["O", -1.45, -2.73, -0.51], ["Al", -2.45, -1.42, -1.39], ["Al", 0.0, 2.83, -1.39], ["Al", 2.45, -1.41, -1.39]]}, "notes": {"on all the methods": ["These values are for this defect alone, spread at random, with no clusters or precipitates. The higher concentrations may be far more than the crystal can dissolve.", "Spin–orbit coupling is left out.", "In r²SCAN, the added resistivity at 1e20 per cm³ changes by 0.35% without the finest mesh of wavevectors, by relaxation times, and by 0.46% if the second neighbours' own force constants come from the strain alone.", "One of the pure crystal's shear moduli can be found from its long waves in two ways, which elasticity requires to agree. As speeds of sound, they differ by 7% in r²SCAN, probably from errors in the supercell's most distant force constants. ", "The pure crystal's own force constants and scattering rates were calculated once beforehand, in 304 core-hours, which the runs below leave out."]}, "run_times": ["r²SCAN relaxation in VASP, 2 runs (80 to 160 atoms): 390 to 782 s each on 16 vCPUs (AMD EPYC).", "r²SCAN force constants in VASP, 4 runs (80 to 160 atoms): 857 to 2,679 s each on 16 vCPUs (AMD EPYC, Intel Xeon).", "the change in the force constants, and the supercell's stability, 5 runs: 1 to 3 s each on 4 vCPUs (AMD EPYC, Intel Xeon).", "the T-matrix, and the Boltzmann equation in phono3py, 3 runs: 175 to 378 s each on 16 vCPUs (AMD EPYC, Intel Xeon).", "the scattering's phase shifts, for any resonances, 3 runs: 99 to 120 s each on 16 vCPUs (AMD EPYC, Intel Xeon).", "HSE06 relaxation in VASP (80 atoms): 490 s on 16 vCPUs (Intel Xeon).", "HSE06 force constants in VASP (80 atoms): 3,253 s on 16 vCPUs (AMD EPYC).", "PBEsol relaxation in VASP (80 atoms): 135 s on 16 vCPUs (Intel Xeon).", "PBEsol force constants in VASP (80 atoms): 395 s on 16 vCPUs (Intel Xeon)."]}